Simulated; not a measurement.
{"formula": "Ti4W2Si3C3", "space_group": "C2/c", "property": "relaxed structure and formation energy", "method": {"name": "r²SCAN", "program": "dft", "known_error": "On alloys and other crystals with few anions or none in our tests, it missed measured formation enthalpies by 0.05 eV per atom and volumes by 1.5% on average. Its competing phases and elements may have used any of our builds. Put on one zero, their energies agreed within 0.13 meV per atom in nine of ten, but about one magnetic run in fifty ended in another state."}, "notes": ["A learned potential took the relaxation's first steps, and DFT finished it. No distortion of lower symmetry was looked for, except any that an order of spins or orbitals brings, so the crystal may be unstable against one.", "The values with spin–orbit coupling rest on a further run, with no atom moved. All the others leave it out.", "The hull is built from a list of measured and predicted phases of these elements, in the same method. Most of those were relaxed by a learned potential and then loosely by DFT, which in a few left the potential's cell as it was.", "In our tests the cohesive energies of 22 transition metals missed by 0.4 eV per atom on average, and a compound carries its elements' errors in proportion.", "The states at the Fermi level are averaged over about 0.1 eV.", "A label such as Ti1 counts that element's sites, in the structure's order.", "The formation energy is relative to ω-Ti (lower in r²SCAN than its usual form), bcc W, diamond Si and graphite.", "Our list of phases has no other structure of this formula, so none was compared."], "values": {"formation_energy_eV_per_atom": -0.634, "energy_above_hull_meV_per_atom": 81, "cohesive_energy_eV_per_atom": 6.59, "band_gap_eV": 0.0, "states_at_fermi_level_per_eV_per_atom": 0.47, "unenhanced_sommerfeld_coefficient_mJ_per_K2_per_mol_of_atoms": 1.1, "density_g_per_cm3": 7.38, "volume_Å3_per_atom": 12.74, "magnetic_order": "none", "formation_energy_with_spin_orbit_eV_per_atom": -0.626, "band_gap_with_spin_orbit_eV": 0.0, "states_at_fermi_level_with_spin_orbit_per_eV_per_atom": 0.46, "dimensions_of_bonding": 3, "is_polar": false, "nearest_neighbours_Å": {"W–C": 2.06, "Ti–C": 2.11, "W–Si": 2.59}, "neighbours": {"Ti1 and Ti2": "3 C at 2.11 to 2.15 Å, 3 Si at 2.68 to 2.71 Å, 4 W at 2.93 to 3.08 Å and 5 Ti at 3.01 to 3.07 Å", "W": "3 C (1 at 2.06 and 2 at 2.12 Å), 3 Si (2 at 2.59 and 1 at 2.61 Å), 1 W at 2.87 Å and 8 Ti at 2.93 to 3.08 Å", "Si1 and Si2": "2 W at 2.59 to 2.61 Å, 4 Ti at 2.68 to 2.71 Å and 2 Si at 2.73 to 2.74 Å", "C1": "2 W at 2.06 Å and 4 Ti at 2.15 Å [CW₂Ti₄ octahedron]", "C2": "4 Ti (2 at 2.11 and 2 at 2.14 Å) and 2 W at 2.12 Å [CTi₄W₂ octahedron, angles 86 to 92°]"}, "lowest_mixture_of_other_formulas": [{"formula": "TiC", "space_group": "Fm-3m", "share_of_atoms": 0.5, "formation_energy_eV_per_atom": -0.98, "structure_is_from": "the Materials Project"}, {"formula": "W3Si4", "space_group": "I4/mmm", "share_of_atoms": 0.292, "formation_energy_eV_per_atom": -0.27, "structure_is_from": "Alexandria"}, {"formula": "Ti2WSi2", "space_group": "P4/mbm", "share_of_atoms": 0.208, "formation_energy_eV_per_atom": -0.7, "structure_is_from": "Alexandria"}], "energy_above_that_mixture_meV_per_atom": 81}, "structure": {"cell": {"a": 9.118, "b": 5.273, "c": 13.077, "beta": 103.5}, "sites": [["Ti", "8f", 0.115, 0.0808, 0.0967], ["Ti", "8f", 0.2167, 0.0854, 0.4034], ["W", "8f", 0.0566, 0.4142, 0.9122], ["Si", "4e", 0, 0.8835, 0.25], ["Si", "8f", 0.1502, 0.435, 0.2504], ["C", "4c", 0.25, 0.25, 0], ["C", "8f", 0.0851, 0.2448, 0.4999]], "relaxed_in": "r²SCAN", "before_relaxation": {"source": "a calculated one from the Open Quantum Materials Database", "space_group": "C2/c", "cell": {"a": 9.152, "b": 5.292, "c": 13.096, "beta": 103.54}, "sites": [["Ti", "8f", 0.1151, 0.0809, 0.0965], ["Ti", "8f", 0.2167, 0.0851, 0.4036], ["W", "8f", 0.0563, 0.4142, 0.9117], ["Si", "4e", 0, 0.8916, 0.25], ["Si", "8f", 0.1543, 0.4302, 0.2501], ["C", "4c", 0.25, 0.25, 0], ["C", "8f", 0.0848, 0.2457, 0.5]]}}, "notes_on_the_results": {"notes": ["Through its 3 C, each Ti shares edges with 2 Ti and 1 W, and corners with 5 Ti (Ti–C–Ti 91 to 180°) and 4 W. Through its 3 C, W shares edges with 2 Ti and 1 W, and corners with 8 Ti and 1 W (W–C–W 180°). That count leaves out Si.", "No lower state came from starting with parallel or opposed spins."]}, "run_times": {"relaxation_and_ground_state": ["The learned potential PET-MAD, first guess at the structure, which DFT may not use (24 atoms): 13 s on 4 vCPUs (AMD EPYC).", "r²SCAN single point, 14 runs: from 9 s (24 atoms, 120 k-points, light settings) to 50 s (24 atoms, 120 k-points, spin-polarised, light settings) on 16 vCPUs (Intel Xeon), summing to 7.4 min.", "r²SCAN relaxation, 2 runs (24 atoms): 33 s (144 k-points, 6 steps) and 58 s (297 k-points, 4 steps) on 16 vCPUs (Intel Xeon).", "r²SCAN single point with band energies (24 atoms, 160 k-points, bands at 203 k-points): 51 s on 16 vCPUs (Intel Xeon).", "r²SCAN single point with density of states (24 atoms, 72 k-points, 576-point k-mesh for the density of states): 33 s on 16 vCPUs (Intel Xeon).", "r²SCAN+SOC single point with density of states (24 atoms, 72 k-points, 576-point k-mesh for the density of states): 93 s on 16 vCPUs (Intel Xeon).", "Together these used 3.2 vCPU-hours."]}}